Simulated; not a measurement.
{"formula": "Mg3FeAl9Si5", "space_group": "P-62m", "property": "electron–phonon coupling and superconductivity", "method": {"name": "Harmonic phonons and their coupling to the electrons by linear response in r²SCAN, without spin–orbit coupling, and then the isotropic Eliashberg equations, with an assumed μ* of 0.13, the conventional value (arXiv:cond-mat/9604124), which we take at the phonons' root mean square energy", "program": "dft", "known_error": "In our tests on 39 superconductors it gave 0.3 to 5.5 times the measured transition temperature, and typically 1.3 times, on 20 its λ was typically 1.5 times the value inferred from experiment, and a few metals that hardly superconduct, or don't, got transitions of up to 12 K."}, "notes": ["The mesh of phonons stands for a supercell 13 Å wide. The electrons' smearing of 0.4 eV, with which the phonons were calculated, can hide a weak charge-density wave. For the sums over the Fermi surface, the phonons and their coupling were interpolated onto a much denser mesh.", "Our own script gets the gap at 0 K, which is Δ and not 2Δ, from the isotropic transition by Mitrović's fit, the coherence length from that gap, and the penetration depth from λ and the plasma energy, as means over directions for a crystal without defects.", "The remaining notes are on the crystal's structure and ground state.", "r²SCAN puts the magnetic metals Cr, Fe and Co too low in energy beside many of their compounds, so one that has been made can seem unstable, most of all where that element is among its competing phases."], "caution": "Some of these results are doubtful; see the notes after them.", "structure": {"cell": {"a": 6.588, "c": 7.839}, "sites": [["Mg", "3f", 0.4173, 0, 0], ["Fe", "1b", 0, 0, 0.5], ["Al", "3g", 0.3751, 0, 0.5], ["Al", "6i", 0.7507, 0, 0.2784], ["Si", "1a", 0, 0, 0], ["Si", "4h", "1/3", "2/3", 0.2614]], "relaxed_in": "r²SCAN", "starting_structure": "a measured one from the Crystallography Open Database"}, "values": {"electron_phonon_coupling_lambda": 0.44, "lambda_by_the_element_that_moves": {"Mg": 0.07, "Fe": 0.02, "Al": 0.25, "Si": 0.11}, "three_lowest_branches_share_of_lambda_percent": 17, "most_strongly_coupled_share_of_the_zone_that_gives_half_of_lambda_percent": 41, "superconducting_temperature_K": 0.74, "superconducting_temperature_at_other_mu_star_K": {"0.10": 1.5, "0.16": 0.3}, "superconducting_temperature_anisotropic_K": 0.86, "superconducting_temperature_by_mcmillans_formula_K": 0.89, "superconducting_temperature_by_allen_and_dynes_formula_K": 0.9, "superconducting_gap_meV": 0.11, "london_penetration_depth_nm": 78, "coherence_length_nm": 660, "sommerfeld_coefficient_with_phonon_enhancement_mJ_per_K2_per_mol_of_formula_units": 14, "states_of_both_spins_at_fermi_level_per_eV_per_atom": 0.23, "plasma_energy_eV": 3.1, "root_mean_square_fermi_speed_1e6_m_per_s": 0.51, "coupling_weighted_logarithmic_mean_phonon_energy_meV": 21, "coupling_weighted_root_mean_square_phonon_energy_meV": 26, "lambda_times_mean_square_phonon_energy_meV2": 310, "phonon_energy_below_which_half_of_lambda_lies_meV": 22, "highest_phonon_energy_meV": 52}, "ground_state": {"method": "r²SCAN", "program": "dft", "energy_above_hull_meV_per_atom": 32, "magnetic_order": "none"}, "notes_on_the_results": {"notes": ["The density of states is averaged over much less than 0.1 eV, and a mean over that range differs from it.", "The anisotropic transition temperature is from equations that let the gap vary over the Fermi surface, and follow the density of states away from the Fermi level. At a quarter of that temperature, the middle 90% of the states at the Fermi level have gaps of 0.101 to 0.158 meV, a spread of 45% of their mean. With a transition under 1 K, that spread is unsure, and isn't among the values.", "With an eighth of the points on the mesh for the Fermi surface, λ comes out within 1%, and the transition within 0.1 K. The full mesh's density of states is within 3% of the converged one. The phonons' own mesh wasn't refined."]}, "run_times": {"this_property": ["r²SCAN single point, 2 runs (18 atoms): 4 s (48 k-points) and 33 s (448 k-points) on 4 vCPUs.", "r²SCAN relaxation (18 atoms, 180 k-points, 2 steps): 23 s on 4 vCPUs (Intel Xeon 6975P-C).", "r²SCAN DFPT electron–phonon coupling with its ground state, Boltzmann resistivity and Eliashberg equations (18 atoms, 6×6×6 k-mesh, 2×2×2 q-mesh, 14×14×14 fine k- and q-mesh): 27 min on 60 vCPUs (Intel Xeon).", "Together these used 27 vCPU-hours."]}}